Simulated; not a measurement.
{"material": "amorphous Ge₁₆Ag₁₃Te₇₁", "nominal_atomic_percent": {"Ag": 13.0, "Ge": 16.0, "Te": 71.0}, "how_its_cells_were_made": "The learned potential PET-MAD-S 1.6 cooled 6 melts of about 100 atoms (starting temperature 900 to 1000 K) at 6.9 to 7.6 K/ps, under 1 GPa and with its pressure corrected to DFT's, to 45% of their starting temperature, and then to 300 K in a few ps. VASP, in r²SCAN+rVV10 without spin, then relaxed each glass's atoms and volume at 0 K. The melts were cooled under a load, which was chosen to bring six trial glasses near their measured densities. So fast a quench leaves more disorder than a real glass has, and the composition may really crystallise or unmix.", "cell": "Number 4 of 6. One cell's values scatter about the glass's.", "atoms_in_the_cell": {"Ag": 14, "Ge": 16, "Te": 73}, "structure": {"method": "A learned potential's quench, last relaxed in r²SCAN+rVV10 by our DFT code.", "cubic_cell_side_angstrom": 14.902, "positions_angstrom": {"Ag": [[9.83, 5.98, 5.39], [1.31, 8.81, 1.45], [14.07, 5.67, 13.06], [2.39, 9.14, 9.94], [3.04, 4.69, 4.43], [3.27, 14.11, 13.1], [7.65, 9.45, 9.72], [10.48, 9.0, 10.4], [8.61, 1.01, 3.71], [8.64, 1.76, 0.82], [3.92, 1.9, 14.13], [4.51, 1.1, 11.24], [9.9, 14.29, 14.52], [6.4, 9.56, 7.09]], "Ge": [[14.66, 9.17, 13.83], [13.43, 3.9, 7.54], [11.56, 6.63, 9.77], [9.2, 13.38, 3.68], [14.82, 11.54, 8.61], [1.68, 13.88, 3.45], [12.38, 10.73, 2.67], [3.04, 5.17, 0.03], [13.2, 14.07, 1.39], [7.85, 1.15, 9.56], [6.54, 4.69, 13.16], [6.67, 8.71, 2.63], [13.29, 1.27, 7.71], [12.81, 13.85, 10.42], [1.5, 1.42, 0.76], [5.29, 2.9, 7.23]], "Te": [[2.18, 3.69, 12.87], [10.24, 4.56, 13.05], [0.41, 11.89, 11.18], [10.6, 10.36, 0.71], [12.81, 7.45, 14.76], [6.64, 2.86, 4.86], [9.8, 12.84, 12.06], [9.41, 6.34, 0.91], [5.77, 7.95, 11.07], [6.05, 10.77, 4.17], [9.44, 0.0, 7.62], [2.77, 13.53, 10.44], [14.57, 3.33, 14.71], [5.41, 0.68, 8.55], [3.88, 6.73, 9.34], [6.85, 8.85, 0.02], [13.21, 1.14, 12.88], [8.89, 4.04, 2.37], [8.89, 3.65, 6.83], [12.54, 12.51, 7.98], [8.29, 2.57, 13.04], [0.62, 11.66, 4.49], [1.91, 12.35, 7.13], [11.55, 4.29, 3.58], [0.33, 9.07, 7.91], [5.24, 12.04, 7.67], [4.25, 2.55, 3.1], [5.52, 6.04, 5.58], [2.78, 13.32, 1.2], [14.73, 11.28, 1.65], [14.06, 7.76, 10.09], [5.73, 11.35, 14.68], [6.65, 14.89, 1.71], [14.2, 7.06, 2.46], [13.01, 9.93, 11.68], [3.29, 10.98, 13.41], [10.86, 2.04, 5.09], [7.25, 13.63, 10.81], [4.7, 3.91, 11.34], [14.42, 4.02, 5.07], [1.97, 0.62, 7.05], [8.68, 11.14, 5.06], [11.85, 13.07, 3.81], [6.66, 4.89, 8.26], [3.17, 7.79, 14.46], [1.38, 7.52, 12.28], [14.81, 0.81, 9.96], [8.81, 10.17, 12.22], [8.48, 12.56, 1.23], [0.37, 4.63, 9.3], [10.72, 9.59, 7.71], [12.56, 8.74, 4.28], [5.32, 4.03, 0.83], [2.75, 3.39, 6.98], [1.25, 4.62, 1.86], [5.86, 14.88, 13.81], [4.51, 7.2, 3.01], [0.91, 6.45, 5.07], [11.22, 1.14, 9.41], [9.13, 7.95, 3.25], [8.56, 7.85, 7.33], [3.63, 14.64, 5.0], [12.15, 6.2, 7.24], [4.01, 8.05, 6.92], [7.9, 11.97, 8.49], [12.16, 11.99, 13.92], [14.79, 0.84, 3.04], [4.26, 11.09, 10.65], [2.86, 9.41, 3.76], [8.19, 6.27, 11.64], [11.61, 1.31, 0.45], [0.44, 14.36, 14.12], [12.89, 4.44, 10.89]]}}, "density": {"method": "The volume that VASP's r²SCAN+rVV10 gave after the learned potential's quench.", "known_error": "It was about 4% under the measured density in 32 chalcogenide glasses and films.", "g_per_cm3": 6.02}, "thermal_conductivity": {"method": "Calculated by the harmonic theory of Allen and Feldman, in r²SCAN+rVV10 without spin, by our plane-wave PAW DFT code. That relaxed the cell's atoms again at its volume, to 0.003 eV/Å, and found its force constants by perturbation theory, at 420 eV and Γ. They were interpolated to 4×4×4 wavevectors. The long-ranged forces of the Born charges are left out in this cell, where the filled and empty levels at that k-point, which may be a defect's, lie within 0.5 eV, and the levels there are smeared by 0.05 eV. A mode's diffusivity sums its couplings to the others by the heat flux, and we gave that sum's delta function a Gaussian's standard deviation of 0.27 meV, which is four spacings of the lower half of the modes. The modes have Bose–Einstein statistics, and the structure is frozen at every temperature. Anharmonicity, the long free paths of sound waves, any electrons' heat and a film's interfaces are left out.", "known_error": "It usually reads low, and it failed its check on changes. For about 35 chalcogenide glasses and films at room temperature, it gave a median of about 0.75 of the measured value, and 0.6 to 1.15 for eight in ten. Most bulk selenides read about 0.7, as did Ge₂Sb₂Te₅, the best-measured film, while one laboratory's films and two Te-rich glasses mostly read high. It followed the changes among bulk Ge–Ga–Se glasses, but among like tellurides it did worse than assuming none. Other temperatures are unchecked, and many such glasses soften or crystallise below 600 K.", "at_300_k_w_per_m_k": 0.142, "along_x_y_and_z_at_300_k_w_per_m_k": [0.139, 0.151, 0.136], "by_temperature_w_per_m_k": {"100 K": 0.135, "150 K": 0.139, "200 K": 0.141, "250 K": 0.142, "300 K": 0.142, "400 K": 0.143, "500 K": 0.143, "600 K": 0.143}}, "run_times": ["r²SCAN+rVV10 relaxation, perturbation theory and Allen–Feldman sums in our DFT code (103 atoms): 4,004 s on 16 vCPUs (AMD EPYC)."]}